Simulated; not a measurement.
{"formula": "Ti5ZnGa3", "space_group": "P6_3/mcm", "property": "magnetic ground state among collinear orders", "method": {"name": "r²SCAN", "program": "dft", "known_error": "On metals with no moment on V to Ni or in an f shell in our tests, it told rightly whether a magnet has a net moment or is an antiferromagnet in 4 of 7, gave moments to 7 of 18 that have no magnetic order, and made weak magnets' moments several times too large. Its competing phases and elements may have used any of our builds. Put on one zero, their energies agreed within 0.13 meV per atom in nine of ten, but about one magnetic run in fifty ended in another state."}, "notes": ["The moments are spins alone, and a site's is that within a sphere whose radius is about 0.4 of its atom's shortest bond.", "A label such as Ti1 counts that element's sites, in the structure's order.", "r²SCAN can give a metal moments that are too large, or that the real one lacks, and can choose the wrong order."], "caution": "Some of these results are doubtful; see the notes after them.", "values": {"magnetic_order": "antiferromagnetic", "kind_of_order_is_decided_in_this_method": true, "net_moment_μB_per_formula_unit": 0.0, "site_moments_μB": {"Ti1": [0.51, -0.51]}, "list_of_orders": [{"order": "the ground state's order (spins opposed in none of the Ti1–Ti1 pairs at 2.69 Å and all at 4.50 Å)", "energy_meV_per_magnetic_atom": -3.2}, {"order": "spins opposed in none of the Ti1–Ti1 pairs at 2.69 Å and 2/3 at 4.50 Å", "energy_meV_per_magnetic_atom": -1.6}, {"order": "parallel spins", "energy_meV_per_magnetic_atom": 0}, {"order": "spins opposed in none of the Ti1–Ti1 pairs at 2.69 Å and 1/3 at 4.50 Å", "energy_meV_per_magnetic_atom": 1.9}]}, "structure": {"cell": {"a": 7.795, "c": 5.397}, "sites": [["Ti", "4d", "1/3", "2/3", 0], ["Ti", "6g", 0.2986, 0, 0.25], ["Zn", "2b", 0, 0, 0], ["Ga", "6g", 0.6337, 0, 0.25]], "relaxed_in": "r²SCAN", "starting_structure": "a calculated one from the Alexandria database"}, "ground_state": {"method": "r²SCAN", "program": "dft", "energy_above_hull_meV_per_atom": 15}, "notes_on_the_results": {"notes": ["By their coarse meshes of k-points, the list's energies can be several meV off.", "Spins are parallel out to 2.70 Å, and opposed in all of the Ti1–Ti1 pairs at 4.50 Å and in all at 5.25 Å. The spins form alternating (100) layers, 2.2 to 4.5 Å apart.", "This is the lowest state found from 14 collinear starts. The list's distances and energies, per magnetic atom, are from rougher runs with fewer k-points, on the structure relaxed from parallel spins. With the two compared states relaxed and with the full k-points, this state lies 5.2 meV per magnetic atom below parallel spins. The list leaves out further states, from +8.7 up. The atoms that count as magnetic here are 2/5 of the Ti."]}}